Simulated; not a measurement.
{"formula": "MnNiIrAl", "space_group": "F-43m", "property": "Mössbauer parameters", "of": {"nucleus": "193Ir"}, "method": {"name": "r²SCAN", "program": "dft", "known_error": "In our tests its isomer shifts missed 7 measured ones by 0.12 mm/s on average, of a range of 2.5, but none was in an alloy."}, "notes": ["The parameters are for atoms at rest. They are calculated with harder PAW data than usual. Velocities are for the γ ray of 73 keV.", "The hyperfine field rests on the calculated magnetic order, leaves out its orbital and dipolar parts, which can be as large, and isn't given as a value. It has hardly been tested at this nucleus, and may be several times off.", "The isomer shift is against Ir metal, from the density at the nucleus by a straight line that is fitted to the measured shifts of 7 sites. So few sites make the known error itself unsure, and five of them are complex ions, which we calculated in salts of our own choice.", "The values leave out spin–orbit coupling.", "The remaining notes are on the crystal's structure and ground state.", "r²SCAN can give a metal moments that are too large, or that the real one lacks, and can choose the wrong order."], "structure": {"cell": {"a": 5.936}, "sites": [["Mn", "4a", 0, 0, 0], ["Ni", "4c", 0.25, 0.25, 0.25], ["Ir", "4d", 0.75, 0.75, 0.75], ["Al", "4b", 0.5, 0.5, 0.5]], "relaxed_in": "r²SCAN", "starting_structure": "a calculated one from the Alexandria database"}, "values": {"sites": {"Ir": {"isomer_shift_mm_per_s": 0.52, "quadrupole_splitting_mm_per_s": 0, "contact_hyperfine_field_T": null}}}, "ground_state": {"method": "r²SCAN", "program": "dft", "energy_above_hull_meV_per_atom": 12, "magnetic_order": "ferromagnetic"}, "notes_on_the_results": {"notes": ["At Ir the calculation gives a contact hyperfine field of −11.3 T, counted as positive along the crystal's net spin moment.", "By Löwdin's projections, Ir's d orbitals hold 8.25 electrons. These counts move charge from anions to cations, so they compare only between sites with like neighbours, and to about 0.03 electron."]}, "run_times": {"this_property": ["r²SCAN single point with electric field gradients (4 atoms, 27×27×27 k-mesh, spin-polarised, 800 eV cutoff): 2.6 min on 16 vCPUs (Intel Xeon).", "r²SCAN single point with electric field gradients (4 atoms, 20×20×20 k-mesh, spin-polarised, 800 eV cutoff): 3.7 min on 4 vCPUs (Intel Xeon).", "r²SCAN single point (4 atoms, 16×16×16 k-mesh, spin-polarised): 42 s on 4 vCPUs (AMD EPYC).", "Together these used 60 vCPU-minutes."]}}